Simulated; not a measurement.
{"material": "In(101) on Hf-ended HfB₂(0001) (aluminium diboride structure)", "family": "metal films on borides", "design": {"metal": "In(101)", "substrate": "HfB2(0001):Hf"}, "interface": "In(101) on Hf-ended HfB₂(0001) (aluminium diboride structure)", "metal_structure": "body-centred tetragonal", "model": "A clean film on a clean face, at 0 K. It is strained to a common cell with at least six of its atoms to a layer, and never to a smaller one or a multiple of that, even where the two lattices match, so it usually meets the face at many different sites. The work of adhesion is the work to part them, or twice the metal's surface energy if that is less. The contact angle follows from it by the Young–Dupré equation.", "method": "r²SCAN+rVV10 with PAW at 450 eV, in the DFT code. The learned potential PET-MAD searched for the face's reconstruction and the film's placing, and DFT relaxed the lowest that it found, with the ceramic's lower half held and the film's outer layers rigid. There is no dipole correction. Each material's crystal and surface energy, and an insulator's band edges, were calculated once beforehand, and aren't among this design's timed runs.", "check_against_measurements": {"summary": "The work of adhesion was compared with published wetting, mostly read at second hand (Samsonov 1973, Passerone 2006 and 2007, and others). Nearly all is of liquid drops, whose works were divided by 0.78, the median ratio of the liquids' measured tensions to the calculated surface energies. On 18 pairs, changes were 1.21 J/m² off, against 1.36 for predicting none. All 18 were calculated to wet fully, though 13 were measured at over 90°, perhaps on oxidised faces. Each value is then twice the metal's surface energy, whatever the substrate. With one disputed pair, Cu on TiB₂, the method is no better than predicting no change. The height is unchecked. Those pairs are all on TiB₂, ZrB₂ and HfB₂, so the other borides are unchecked, as are films of Sb, Bi and compounds.", "properties": {"work of adhesion": {"bar": "missed, with an error in a change of 1.21 J/m² where at most 0.45 was allowed, and 55% of signs right where 80% were needed", "least_change_taken_as_resolved": "1.3 J/m²"}}}, "caution": "Some of these results are doubtful; see the notes after them.", "work_of_adhesion_J_per_m2": 1.03, "work_to_part_J_per_m2": 2.96, "work_to_part_before_sides_relax_J_per_m2": 3.05, "work_to_part_by_PET_MAD_J_per_m2": 3.01, "contact_angle_degrees": 0, "metal_surface_energy_J_per_m2": 0.52, "ceramic_surface_energy_mean_of_both_faces_J_per_m2": 4.41, "first_layer_above_highest_ceramic_atom_angstrom": 2.49, "first_layer_to_nearest_ceramic_atom": {"In–Hf": {"least_angstrom": 3.04, "mean_angstrom": 3.06}, "In–B": {"least_angstrom": 4.16, "mean_angstrom": 4.18}}, "area_angstrom2": 76.5, "film_principal_strains": [0.0473, -0.0391], "angle_as_laid_between_film_shortest_in_plane_bond_and_face_shortest_repeat_degrees": 19.1, "k_mesh": [3, 3, 1], "structure_relaxed_by_PET_MAD": {"cell_angstrom": [[-1.566, 8.138, 0.0], [-9.397, 0.0, 0.0], [0.0, 0.0, 30.15]], "elements": ["Hf", "Hf", "Hf", "Hf", "Hf", "Hf", "Hf", "Hf", "Hf", "B", "B", "B", "B", "B", "B", "B", "B", "B", "B", "B", "B", "B", "B", "B", "B", "B", "B", "Hf", "Hf", "Hf", "Hf", "Hf", "Hf", "Hf", "Hf", "Hf", "B", "B", "B", "B", "B", "B", "B", "B", "B", "B", "B", "B", "B", "B", "B", "B", "B", "B", "Hf", "Hf", "Hf", "Hf", "Hf", "Hf", "Hf", "Hf", "Hf", "B", "B", "B", "B", "B", "B", "B", "B", "B", "B", "B", "B", "B", "B", "B", "B", "B", "B", "In", "In", "In", "In", "In", "In", "In", "In", "In", "In", "In", "In", "In", "In", "In", "In", "In", "In", "In", "In", "In", "In", "In", "In", "In", "In", "In", "In", "In", "In", "In", "In"], "positions_angstrom": [[-9.399, 5.443, 14.032], [-7.83, 2.708, 14.059], [-6.268, 5.432, 14.048], [-7.837, 8.131, 14.053], [-4.694, 2.718, 14.057], [-3.13, 5.435, 14.055], [-4.695, 8.143, 14.051], [-1.566, 2.719, 14.053], [-10.948, 8.135, 14.042], [-9.396, 3.622, 12.366], [-7.829, 0.91, 12.359], [-6.264, 3.618, 12.366], [-7.827, 6.331, 12.354], [-4.701, 0.905, 12.369], [-3.132, 3.619, 12.364], [-4.698, 6.333, 12.363], [-1.562, 0.906, 12.368], [-1.569, 6.331, 12.354], [-7.83, 4.521, 12.356], [-6.264, 1.81, 12.361], [-4.698, 4.522, 12.361], [-6.264, 7.236, 12.358], [-3.132, 1.811, 12.364], [-1.568, 4.523, 12.355], [-3.134, 7.236, 12.357], [-9.396, 1.812, 12.36], [-9.396, 7.237, 12.343], [-9.397, 5.426, 10.624], [-7.831, 2.715, 10.626], [-6.264, 5.427, 10.624], [-6.263, 0.004, 10.625], [-4.699, 2.715, 10.628], [-3.134, 5.427, 10.624], [-3.133, 0.003, 10.628], [-1.567, 2.715, 10.628], [-0.002, 0.004, 10.625], [-9.397, 3.617, 8.891], [-7.831, 0.904, 8.891], [-6.265, 3.617, 8.891], [-7.831, 6.33, 8.891], [-4.698, 0.904, 8.891], [-3.132, 3.617, 8.891], [-4.698, 6.33, 8.891], [-1.566, 0.904, 8.891], [-1.566, 6.33, 8.891], [-7.831, 4.521, 8.891], [-6.265, 1.808, 8.891], [-4.698, 4.521, 8.891], [-6.265, 7.234, 8.891], [-3.132, 1.808, 8.891], [-1.566, 4.521, 8.891], [-3.132, 7.234, 8.891], [-9.397, 1.808, 8.891], [-9.397, 7.234, 8.891], [-9.397, 5.425, 7.114], [-7.831, 2.713, 7.114], [-6.265, 5.425, 7.114], [-6.265, 0.0, 7.114], [-4.698, 2.713, 7.114], [-3.132, 5.425, 7.114], [-3.132, 0.0, 7.114], [-1.566, 2.713, 7.114], [0.0, 0.0, 7.114], [-9.396, 3.617, 5.5], [-7.83, 0.905, 5.5], [-6.264, 3.617, 5.5], [-7.83, 6.33, 5.5], [-4.698, 0.905, 5.5], [-3.132, 3.617, 5.5], [-4.698, 6.33, 5.5], [-1.566, 0.905, 5.5], [-1.566, 6.33, 5.5], [-7.832, 4.521, 5.5], [-6.265, 1.808, 5.5], [-4.699, 4.521, 5.5], [-6.265, 7.233, 5.5], [-3.133, 1.808, 5.5], [-1.567, 4.521, 5.5], [-3.133, 7.233, 5.5], [-9.398, 1.808, 5.5], [-9.398, 7.233, 5.5], [-3.075, 7.246, 16.533], [-4.656, 9.989, 16.558], [-7.866, 9.886, 16.566], [-6.283, 12.639, 16.596], [-9.433, 12.776, 16.519], [-10.89, 9.851, 16.561], [-6.319, 7.253, 16.553], [-12.443, 12.757, 16.539], [-5.516, 6.503, 19.308], [-8.27, 8.416, 19.193], [-11.566, 7.483, 19.309], [-7.766, 11.59, 19.242], [-11.017, 10.531, 19.401], [-4.95, 9.568, 19.42], [-10.505, 13.56, 19.199], [-13.838, 12.59, 19.214], [-3.891, 6.142, 21.951], [-6.631, 8.176, 21.951], [-9.96, 7.159, 21.951], [-6.044, 11.228, 21.951], [-9.372, 10.211, 21.951], [-12.7, 9.194, 21.951], [-8.785, 13.263, 21.951], [-12.113, 12.245, 21.951], [-4.805, 7.87, 24.65], [-7.546, 9.905, 24.65], [-10.874, 8.888, 24.65], [-6.958, 12.957, 24.65], [-10.286, 11.939, 24.65], [-13.615, 10.922, 24.65], [-8.133, 6.853, 24.65], [-13.027, 13.974, 24.65]]}, "structure_relaxed_by_DFT": {"cell_angstrom": [[-1.566, 8.138, 0.0], [-9.397, 0.0, 0.0], [0.0, 0.0, 30.15]], "elements": ["Hf", "Hf", "Hf", "Hf", "Hf", "Hf", "Hf", "Hf", "Hf", "B", "B", "B", "B", "B", "B", "B", "B", "B", "B", "B", "B", "B", "B", "B", "B", "B", "B", "Hf", "Hf", "Hf", "Hf", "Hf", "Hf", "Hf", "Hf", "Hf", "B", "B", "B", "B", "B", "B", "B", "B", "B", "B", "B", "B", "B", "B", "B", "B", "B", "B", "Hf", "Hf", "Hf", "Hf", "Hf", "Hf", "Hf", "Hf", "Hf", "B", "B", "B", "B", "B", "B", "B", "B", "B", "B", "B", "B", "B", "B", "B", "B", "B", "B", "In", "In", "In", "In", "In", "In", "In", "In", "In", "In", "In", "In", "In", "In", "In", "In", "In", "In", "In", "In", "In", "In", "In", "In", "In", "In", "In", "In", "In", "In", "In", "In"], "positions_angstrom": [[-9.399, 5.429, 14.038], [-7.839, 2.702, 14.062], [-6.278, 5.432, 14.052], [-7.836, 8.136, 14.043], [-4.704, 2.713, 14.057], [-3.13, 5.427, 14.054], [-4.703, 8.141, 14.053], [-1.57, 2.711, 14.062], [-10.963, 8.133, 14.042], [-9.4, 3.618, 12.378], [-7.834, 0.906, 12.372], [-6.268, 3.616, 12.381], [-7.832, 6.328, 12.37], [-4.703, 0.905, 12.379], [-3.136, 3.615, 12.382], [-4.702, 6.329, 12.383], [-1.567, 0.904, 12.381], [-1.57, 6.328, 12.372], [-7.833, 4.52, 12.369], [-6.269, 1.811, 12.37], [-4.703, 4.52, 12.373], [-6.267, 7.233, 12.369], [-3.136, 1.809, 12.374], [-1.57, 4.519, 12.37], [-3.136, 7.232, 12.37], [-9.4, 1.811, 12.371], [-9.4, 7.233, 12.366], [-9.399, 5.424, 10.641], [-7.832, 2.712, 10.642], [-6.265, 5.425, 10.643], [-6.265, 0.001, 10.641], [-4.7, 2.714, 10.644], [-3.135, 5.425, 10.643], [-3.134, -0.001, 10.642], [-1.569, 2.713, 10.642], [-0.003, 0.001, 10.642], [-9.397, 3.617, 8.891], [-7.831, 0.904, 8.891], [-6.265, 3.617, 8.891], [-7.831, 6.33, 8.891], [-4.698, 0.904, 8.891], [-3.132, 3.617, 8.891], [-4.698, 6.33, 8.891], [-1.566, 0.904, 8.891], [-1.566, 6.33, 8.891], [-7.831, 4.521, 8.891], [-6.265, 1.808, 8.891], [-4.698, 4.521, 8.891], [-6.265, 7.234, 8.891], [-3.132, 1.808, 8.891], [-1.566, 4.521, 8.891], [-3.132, 7.234, 8.891], [-9.397, 1.808, 8.891], [-9.397, 7.234, 8.891], [-9.397, 5.425, 7.114], [-7.831, 2.713, 7.114], [-6.265, 5.425, 7.114], [-6.265, 0.0, 7.114], [-4.698, 2.713, 7.114], [-3.132, 5.425, 7.114], [-3.132, 0.0, 7.114], [-1.566, 2.713, 7.114], [0.0, 0.0, 7.114], [-9.396, 3.617, 5.5], [-7.83, 0.905, 5.5], [-6.264, 3.617, 5.5], [-7.83, 6.33, 5.5], [-4.698, 0.905, 5.5], [-3.132, 3.617, 5.5], [-4.698, 6.33, 5.5], [-1.566, 0.905, 5.5], [-1.566, 6.33, 5.5], [-7.832, 4.521, 5.5], [-6.265, 1.808, 5.5], [-4.699, 4.521, 5.5], [-6.265, 7.233, 5.5], [-3.133, 1.808, 5.5], [-1.567, 4.521, 5.5], [-3.133, 7.233, 5.5], [-9.398, 1.808, 5.5], [-9.398, 7.233, 5.5], [-3.084, 7.245, 16.527], [-4.692, 9.986, 16.554], [-7.922, 9.892, 16.557], [-6.291, 12.64, 16.57], [-9.433, 12.734, 16.546], [-10.955, 9.878, 16.56], [-6.341, 7.256, 16.551], [-12.458, 12.727, 16.551], [-5.495, 6.474, 19.33], [-8.21, 8.385, 19.195], [-11.569, 7.552, 19.318], [-7.86, 11.593, 19.3], [-11.018, 10.554, 19.459], [-5.01, 9.589, 19.473], [-10.652, 13.59, 19.193], [-13.907, 12.638, 19.267], [-3.851, 6.133, 22.026], [-6.592, 8.168, 22.026], [-9.92, 7.151, 22.026], [-6.005, 11.22, 22.026], [-9.333, 10.202, 22.026], [-12.661, 9.185, 22.026], [-8.746, 13.254, 22.026], [-12.074, 12.237, 22.026], [-4.766, 7.862, 24.725], [-7.506, 9.896, 24.725], [-10.834, 8.879, 24.725], [-6.919, 12.948, 24.725], [-10.247, 11.931, 24.725], [-13.575, 10.914, 24.725], [-8.094, 6.844, 24.725], [-12.988, 13.965, 24.725]]}, "work_of_adhesion_is_capped": "The calculated work to part is larger than the metal's own work of cohesion, so the work of adhesion is the latter. The work to part is the interface's, and a margin of under about 0.1 J/m² doesn't settle which would break first.", "notes_on_the_results": {"warnings": ["The first layer's atoms have moved sideways against one another by 1.2 Å in rms, so that layer has turned or rearranged under the rest of the film, and the results are for that structure. In PET-MAD this placing takes 3.01 J/m² to part, against a median of 3.00 for all 16.", "Relaxed from where they part, the two sides would give 3.02 J/m². The work to part is less, since a side lies lower when it's relaxed as it was first made."]}, "run_times": ["search of a film's placings with PET-MAD (113 atoms): 98 s on 16 vCPUs (AMD EPYC).", "r²SCAN+rVV10 relaxation of a slab, 5 runs (32 to 113 atoms): 32 to 228 s each on 16 vCPUs (AMD EPYC, Intel Xeon)."]}